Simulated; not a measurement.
{"formula": "Pb2SBr2", "space_group": "Cmcm", "property": "refractive index and optical absorption", "method": {"name": "r²SCAN+rVV10 by independent particles, moved to HSE06's gap, without excitons, local fields, phonons or spin–orbit coupling", "program": "dft", "known_error": "In our tests on 54 crystals with direct gaps over 1.2 eV, it missed the refractive index measured below the gap by 3% on average, while Abbe numbers were about a quarter too high, and absorption near the edge was often only half the measured."}, "notes": ["If p, d or f levels of Pb form a band edge, spin–orbit coupling mixes them, which can brighten a weak or forbidden transition, though not one that parity forbids, and can shrink the spread between polarisations.", "The onsets share the error of HSE06's gap. In our tests on ten halides of Tl or Pb, HSE06 without spin–orbit coupling missed the measured gap by 0.3 eV on average, either way.", "In our tests on five halides of Tl or Pb, HSE06's gap with the coupling was 0.4 to 1.0 eV narrower than the measured one.", "Coordinates of k are in the reciprocal axes of the conventional cell.", "The remaining notes are on the crystal's structure and ground state.", "Without spin–orbit coupling, the gap in r²SCAN+rVV10 of a compound of Pb, Bi or Po can be far wider than the real one, as it is in PbTe and Bi₂Te₃.", "With spin–orbit coupling a gap in r²SCAN+rVV10 is usually too narrow, so it needn't be nearer the real one than the gap without."], "caution": "Some of these results are doubtful; see the notes after them.", "structure": {"cell": {"a": 4.23, "b": 14.122, "c": 10.349}, "sites": [["Pb", "4a", 0, 0, 0], ["Pb", "4c", 0, 0.2895, 0.25], ["S", "4c", 0, 0.9122, 0.25], ["Br", "8f", 0, 0.3508, 0.5603]], "relaxed_in": "r²SCAN+rVV10", "starting_structure": "a calculated one, made by putting other elements into a structure from the Materials Project or the Crystallography Open Database and relaxing it with the learned potential PET-OMat"}, "values": {"refractive_index_at_long_wavelengths": 2.52, "electronic_permittivity": 6.33, "refractive_index_at_589_nm": 2.72, "refractive_index_at_589_nm_by_polarisation": {"along a": 2.74, "along b": 2.71, "along c": 2.7}, "birefringence_at_long_wavelengths": 0.054, "birefringence_at_589_nm": 0.034, "abbe_number": null, "onset_of_direct_absorption_at_1_per_μm_eV": 2.81, "onset_above_band_gap_eV": 0.42, "onset_of_direct_absorption_at_10_per_μm_eV": 3.23, "direct_absorption_at_589_nm_per_μm": 0, "efficiency_of_an_ideal_solar_cell_0.5_μm_thick_by_direct_absorption_percent": 5.9}, "ground_state": {"method": "r²SCAN+rVV10", "program": "dft", "energy_above_hull_meV_per_atom": 29, "magnetic_order": "none"}, "notes_on_the_results": {"notes": ["Every transition is moved up by 0.42 eV, which makes the least direct gap 2.61 eV, as in HSE06. The band gap in HSE06 is 2.39 eV, and without phonons nothing is absorbed between the two.", "The transition across r²SCAN+rVV10's least direct gap, at a point near k = (0, 1, 0.12), is forbidden or nearly so: its Kane energy 2|p|²/m is under 0.01 eV. The first transition at that point whose mean Kane energy is 1 eV or more lies 1.20 eV higher.", "Some polarisation reaches 1 per μm at 2.75 eV, and at 2.96 eV all of them do, a spread of 0.21 eV. By axis, it is first reached at 2.96 eV along a, 2.95 eV along b and 2.75 eV along c.", "Up to 10 eV, the mean ε₂, smoothed by 0.1 eV, has a peak of 13 at 4.8 eV.", "The mean index rises by 0.1958 from 656 to 486 nm, for an Abbe number of 8.8, which doesn't count, since the crystal absorbs at or near those wavelengths.", "Sunlight (AM1.5G) offers 7.6 mA/cm² above the band gap of 2.39 eV, of which a film 500 nm thick on a mirror, with no reflection at its front, absorbs 3.1 by direct transitions. With only the radiative loss of a perfect absorber with that gap, a film's efficiency would be 5.9%.", "Spin–orbit coupling, which is left out, narrows the least direct gap by 0.70 eV, and may move the onsets by as much. The absorption at 589 nm could then be much stronger. A solar cell's efficiency could be far from this one."]}, "run_times": {"this_property": ["HSE06 single point with band energies (10 atoms, 48 k-points, bands at 4 k-points): 26 s on 16 vCPUs (Intel Xeon).", "r²SCAN+rVV10 single point with independent-particle optics (10 atoms, 81 k-points, 103 bands, k·p interpolation between the k-points): 27 s on 4 vCPUs (AMD EPYC).", "r²SCAN+rVV10 single point with independent-particle optics (10 atoms, 81 k-points, 1 k-point for the optics, 20 empty bands): 15 s on 4 vCPUs (AMD EPYC).", "Together these used 9.7 vCPU-minutes."]}}